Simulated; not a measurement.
{"formula": "Ba3Te4O11", "space_group": "P-1", "property": "Seebeck coefficient against doping and temperature", "of": {"carriers": "electrons"}, "method": {"name": "Boltzmann equation at a constant relaxation time, on r²SCAN's bands with spin–orbit coupling", "program": "The DFT code and BoltzTraP2 26.3.1", "known_error": "In our only tests with gaps over 1 eV in r²SCAN, on three oxides and TiCoSb, whose gaps reach 2.2 eV, it fell short of all 14 measured coefficients, typically by a third. Our checks add no k-points between the lines that a note describes, so a value can occasionally be off by several times what they show, above all where many bands cross near an edge, as in a supercell."}, "notes": ["Each mass is that of one parabolic band with as many electrons and the same conductivity or Seebeck coefficient.", "The values without an axis are for grains of all orientations side by side. In so low a symmetry the axes are the conductivity's principal ones, which are found anew at each doping and temperature.", "While one sign of carrier conducts, the coefficient depends on how the relaxation time changes with energy, and not on its length. The second set of values has scattering in proportion to the density of states, which in doped crystals missed measurements by more, nearly always falling short, and sometimes had the wrong sign.", "The highest power factor is sought among the dopings of 10¹⁷ to 10²¹ per cm³ that give the coefficient the carriers' own sign, and leave the Fermi level within 0.5 eV of the gap.", "Doping only moves the Fermi level in the static crystal's bands, which is crude at 10²¹ per cm³. Phonon drag and polarons are left out, and whether the crystal can be so doped or so heated isn't calculated.", "The remaining notes are on the crystal's structure and ground state.", "The gap in r²SCAN is typically 20 to 30% too narrow, by our tests."], "values": {"net_doping_per_cm3": [1e+18, 1e+19, 1e+20, 1e+21], "seebeck_coefficient_microvolt_per_K": {"300 K": [-627, -429, -234, -50], "600 K": [-681, -482, -284, -80], "900 K": [-710, -512, -313, -113]}, "seebeck_coefficient_with_scattering_by_density_of_states_microvolt_per_K": {"300 K": [-581, -383, -189, -38], "600 K": [-660, -462, -265, -80], "900 K": [-700, -502, -304, -112]}, "seebeck_coefficient_by_axis_microvolt_per_K": {"best conducting": {"300 K": [-623, -425, -230, -58], "600 K": [-681, -482, -284, -83], "900 K": [-708, -509, -311, -108]}, "second": {"300 K": [-626, -428, -232, -39], "600 K": [-675, -477, -278, -72], "900 K": [-707, -509, -310, -114]}, "third": {"300 K": [-649, -451, -257, -56], "600 K": [-698, -499, -300, -89], "900 K": [-726, -528, -328, -125]}}, "conductivity_over_relaxation_time_1e18_per_ohm_m_s": {"300 K": [0.0091, 0.09, 0.85, 5.1], "600 K": [0.0054, 0.054, 0.52, 3.6], "900 K": [0.0039, 0.039, 0.38, 2.8]}, "conductivity_over_relaxation_time_by_axis_1e18_per_ohm_m_s": {"best conducting": {"300 K": [0.013, 0.13, 1.2, 7.3], "600 K": [0.0077, 0.076, 0.74, 5.2], "900 K": [0.0055, 0.055, 0.53, 4.1]}, "second": {"300 K": [0.011, 0.11, 1.0, 5.9], "600 K": [0.0064, 0.063, 0.61, 4.0], "900 K": [0.0045, 0.045, 0.43, 3.2]}, "third": {"300 K": [0.0032, 0.031, 0.3, 2.2], "600 K": [0.0022, 0.022, 0.21, 1.6], "900 K": [0.0017, 0.017, 0.17, 1.3]}}, "fermi_level_above_the_conduction_band_bottom_eV": {"300 K": [-0.14, -0.08, -0.01, 0.08], "600 K": [-0.33, -0.21, -0.08, 0.06], "900 K": [-0.53, -0.35, -0.17, 0.04]}, "conductivity_mass_in_electron_masses": {"300 K": [3.1, 3.1, 3.3, 5.5], "600 K": [5.2, 5.2, 5.4, 7.8], "900 K": [7.3, 7.3, 7.5, 9.9]}, "seebeck_mass_in_electron_masses": {"300 K": [2.8, 2.8, 2.8, 1.7], "600 K": [2.1, 2.1, 2.1, 1.4], "900 K": [1.8, 1.8, 1.7, 1.4]}, "highest_power_factor_over_relaxation_time_1e10_W_per_m_K2_s": {"300 K": 5.0, "600 K": 5.1, "900 K": 5.1}, "doping_at_that_power_factor_per_cm3": {"300 K": 2e+20, "600 K": 3e+20, "900 K": 4e+20}, "seebeck_coefficient_at_that_power_factor_microvolt_per_K": {"300 K": -184, "600 K": -197, "900 K": -196}, "gap_of_these_bands_eV": 3.66}, "structure": {"cell": {"a": 7.948, "b": 9.518, "c": 10.079, "alpha": 97.93, "beta": 110.9, "gamma": 103.06}, "sites": [["Ba", "2i", 0.1416, 0.4089, 0.1767], ["Ba", "2i", 0.2839, 0.5432, 0.6269], ["Ba", "2i", 0.3097, 0.015, 0.1131], ["Te", "2i", 0.0497, 0.7596, 0.2829], ["Te", "2i", 0.0776, 0.8773, 0.7029], ["Te", "2i", 0.4391, 0.1935, 0.5387], ["Te", "2i", 0.4716, 0.3078, 0.943], ["O", "2i", 0.0039, 0.0573, 0.1535], ["O", "2i", 0.0581, 0.6771, 0.1082], ["O", "2i", 0.0657, 0.602, 0.3721], ["O", "2i", 0.1474, 0.2787, 0.4129], ["O", "2i", 0.2097, 0.7601, 0.8051], ["O", "2i", 0.264, 0.3518, 0.8104], ["O", "2i", 0.334, 0.8658, 0.3606], ["O", "2i", 0.4, 0.3156, 0.1], ["O", "2i", 0.405, 0.1023, 0.8787], ["O", "2i", 0.4612, 0.6075, 0.3608], ["O", "2i", 0.4817, 0.2069, 0.372]], "relaxed_in": "r²SCAN", "starting_structure": "a measured one from the Crystallography Open Database"}, "ground_state": {"method": "r²SCAN", "program": "dft", "energy_above_hull_meV_per_atom": 0, "magnetic_order": "none"}, "notes_on_the_results": {"notes": ["The bands have a gap of 3.66 eV, against a gap of 3.68 eV without spin–orbit coupling.", "Within 0.3 eV of their bottom, the conduction bands have minima at the zone-boundary point k = (0, 0.5, −0.5) (one valley) and at the zone-boundary point k = (0.5, 0, 0) (one valley, 0.23 eV higher). Here k is in the reciprocal axes of the conventional cell. Valleys with a barrier of under 15 meV between them count as one. Where two bands cross, the interpolation can make the crossing look like a valley.", "The sums count the calculated bands' states within 1.2 eV of the band edges, with BoltzTraP2's limit on the Fermi function's argument (fd._FD_XMAX) set to 60. For the second set, our script finds the mean squared velocity at each energy in bins of 0.005 meV, on up to eight randomly shifted k-meshes.", "BoltzTraP2 interpolated the bands from 1,186 k-points that symmetry leaves distinct, and misses further points near the edges by about 1 meV. The crystal's lattice planes lie up to 9.1 Å apart, so each k-point near a band edge was put on a line of 16 across the zone, at right angles to those planes. As a check, the sums were repeated with lines of half as many, and with a Fourier series that is smoother from one line to the next, each time with other random shifts. That changes the given tables of Seebeck coefficients and conductivities by 3% or less, with a coefficient's size taken as at least 86 μV/K and at most 500."]}, "run_times": {"this_property": ["r²SCAN+SOC single point with band energies, 2 runs (36 atoms, 18 k-points): 2.5 min (bands at 37 k-points) and 3.9 min (bands at 86 k-points) on 16 vCPUs (Intel Xeon).", "r²SCAN+SOC single point with band energies, 9 runs (36 atoms, 18 k-points): from 3.2 min to 11 min (both of those: bands at 123 k-points) on 16 vCPUs (Intel Xeon), summing to 51 min.", "BoltzTraP2, band interpolation and Boltzmann transport, 3 runs (36 atoms, 28 bands): from 23 s (594 irreducible k-points) to 34 s (1,186 irreducible k-points) on 4 vCPUs (AMD EPYC), summing to 83 s.", "BoltzTraP2, band interpolation and search for valleys (36 atoms, 28 bands, 87 irreducible k-points): 3 s on 4 vCPUs (AMD EPYC).", "Together these used 16 vCPU-hours."]}}